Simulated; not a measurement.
{"formula": "Nb4V2Zn3C3", "space_group": "C2/c", "property": "relaxed structure and formation energy", "method": {"name": "r²SCAN", "program": "dft", "known_error": "On alloys and other crystals with few anions or none in our tests, it missed measured formation enthalpies by 0.05 eV per atom and volumes by 1.5% on average. Its competing phases and elements may have used any of our builds. Put on one zero, their energies agreed within 0.13 meV per atom in nine of ten, but about one magnetic run in fifty ended in another state."}, "notes": ["A learned potential took the relaxation's first steps, and DFT finished it. No distortion of lower symmetry was looked for, except any that an order of spins or orbitals brings, so the crystal may be unstable against one.", "The hull is built from a list of measured and predicted phases of these elements, in the same method. Most of those were relaxed by a learned potential and then loosely by DFT, which in a few left the potential's cell as it was.", "In our tests the cohesive energies of 22 transition metals missed by 0.4 eV per atom on average, and a compound carries its elements' errors in proportion.", "The states at the Fermi level are averaged over about 0.1 eV.", "A label such as Nb1 counts that element's sites, in the structure's order.", "Our list of phases has no other structure of this formula, so none was compared."], "values": {"formation_energy_eV_per_atom": -0.433, "energy_above_hull_meV_per_atom": 74, "cohesive_energy_eV_per_atom": 5.63, "band_gap_eV": 0.0, "states_at_fermi_level_per_eV_per_atom": 0.37, "unenhanced_sommerfeld_coefficient_mJ_per_K2_per_mol_of_atoms": 0.88, "density_g_per_cm3": 7.23, "volume_Å3_per_atom": 13.51, "magnetic_order": "none", "dimensions_of_bonding": 3, "is_polar": false, "nearest_neighbours_Å": {"V–C": 2.03, "Nb–C": 2.16, "Zn–Zn": 2.62}, "neighbours": {"Nb1 and Nb2": "3 C at 2.16 to 2.17 Å, 3 Zn at 2.82 to 2.83 Å, 4 V at 2.88 to 3.10 Å and 5 Nb at 3.03 to 3.09 Å", "V": "3 C (2 at 2.03 and 1 at 2.04 Å), 3 Zn (2 at 2.74 and 1 at 2.75 Å), 1 V at 2.74 Å and 8 Nb (2 at 2.88, 4 at 3.06 and 2 at 3.10 Å)", "Zn1 and Zn2": "6 Zn (2 at 2.62 to 2.63 and 4 at 3.30 to 3.31 Å), 2 V at 2.74 to 2.75 Å and 4 Nb at 2.82 to 2.83 Å", "C1": "2 V at 2.04 Å and 4 Nb at 2.16 Å [CV₂Nb₄ octahedron, angles 87 to 93°]", "C2": "2 V at 2.03 Å and 4 Nb (2 at 2.16 and 2 at 2.17 Å) [CV₂Nb₄ octahedron, angles 85 to 95°]"}, "lowest_mixture_of_other_formulas": [{"formula": "Nb3Zn3C", "space_group": "Fd-3m", "share_of_atoms": 0.583, "formation_energy_eV_per_atom": -0.413, "structure_is_from": "Alexandria"}, {"formula": "V2C", "space_group": "Pnma", "share_of_atoms": 0.188, "formation_energy_eV_per_atom": -0.572, "structure_is_by_analogy": true}, {"formula": "Nb6C5", "space_group": "P3_112", "share_of_atoms": 0.153, "formation_energy_eV_per_atom": -0.702, "structure_is_by_analogy": true}, {"formula": "V6C5", "space_group": "P3_112", "share_of_atoms": 0.076, "formation_energy_eV_per_atom": -0.662, "structure_is_from": "the Materials Project"}], "energy_above_that_mixture_meV_per_atom": 74}, "structure": {"cell": {"a": 9.192, "b": 5.307, "c": 13.642, "beta": 102.98}, "sites": [["Nb", "8f", 0.1144, 0.0806, 0.0929], ["Nb", "8f", 0.2176, 0.0849, 0.4071], ["V", "8f", 0.0589, 0.4153, 0.9221], ["Zn", "4e", 0, 0.8681, 0.25], ["Zn", "8f", 0.1427, 0.4407, 0.249], ["C", "4c", 0.25, 0.25, 0], ["C", "8f", 0.0812, 0.2561, 0.5001]], "relaxed_in": "r²SCAN", "before_relaxation": {"source": "a calculated one from the Open Quantum Materials Database", "space_group": "C2/c", "cell": {"a": 9.246, "b": 5.349, "c": 13.729, "beta": 103.02}, "sites": [["Nb", "8f", 0.1144, 0.0804, 0.0922], ["Nb", "8f", 0.2176, 0.0843, 0.4078], ["V", "8f", 0.0587, 0.4159, 0.9224], ["Zn", "4e", 0, 0.8671, 0.25], ["Zn", "8f", 0.1443, 0.436, 0.249], ["C", "4c", 0.25, 0.25, 0], ["C", "8f", 0.0813, 0.2565, 0.5001]]}}, "notes_on_the_results": {"notes": ["Through its 3 C, each Nb shares edges with 2 Nb and 1 V, and corners with 5 Nb (Nb–C–Nb 89 to 180°) and 4 V. Through its 3 C, V shares edges with 2 Nb and 1 V, and corners with 8 Nb and 1 V (V–C–V 180°). That count leaves out Zn.", "The formation energy is relative to bcc Nb, bcc V, hcp Zn and graphite.", "The V₂C in the mixture lies 9 meV per atom below a measured form, which is in space group Pbcn (COD 1533881).", "No lower state came from starting with parallel or opposed spins."]}, "run_times": {"relaxation_and_ground_state": ["The learned potential PET-OMat, first guess at the structure, which DFT may not use (24 atoms): 8 s on 4 vCPUs (Intel Xeon).", "r²SCAN single point, 13 runs: from 12 s (24 atoms, 96 k-points, light settings) to 70 s (48 atoms, 60 k-points, spin-polarised, light settings) on 16 vCPUs, summing to 6.7 min.", "r²SCAN relaxation (24 atoms, 120 k-points, 5 steps): 12 s on 16 vCPUs (AMD EPYC).", "r²SCAN single point with band energies (24 atoms, 160 k-points, bands at 215 k-points): 25 s on 16 vCPUs (AMD EPYC).", "Together these used 2.0 vCPU-hours."]}}